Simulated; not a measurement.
{"series": "3 layers of WS₂, stacked as AbA CaC AbA", "what_changes": "the density of added electrons", "about": "These values are gathered from the members' own records, and the series may have further members that aren't given here. A pair of members is compared in the methods that have both. The methods disagree on it if two put it in opposite orders, each by more than any stated margin, and it's otherwise too close to tell if one is within that margin. Signs are counted likewise. A percentage is null where the mean size is within the margin. Agreement between methods doesn't show that they're right.", "quantities": [{"quantity": "the potential's step in the stack, in mV", "methods_and_checks": ["Plane-wave PAW DFT in VASP, for free-standing layers with static nuclei, each in its method's own structure. Each layer's type of structure is assumed, and it may never have been made in that form. A stacking's letters are its planes' sites from the bottom, with capitals for the anions and a space between layers. A step is the electrostatic potential in the vacuum above less that below. With carriers, r²SCAN+rVV10's steps are 38% off those measured in bilayers over one gate, and mostly too high. The atoms are held."], "members": [{"member": "−3×10¹³ electrons/cm²", "r²SCAN+rVV10": 0.0, "rev-vdW-DF2": 0.0, "rev-vdW-DF2 with spin–orbit coupling": 0.0, "LDA": 0.0}, {"member": "−1×10¹³ electrons/cm²", "r²SCAN+rVV10": 0.0, "rev-vdW-DF2": 0.0, "rev-vdW-DF2 with spin–orbit coupling": 0.0, "LDA": 0.0}, {"member": "−0.3×10¹³ electrons/cm²", "r²SCAN+rVV10": 0.0, "rev-vdW-DF2": 0.0, "rev-vdW-DF2 with spin–orbit coupling": 0.0, "LDA": 0.0}, {"member": "0×10¹³ electrons/cm²", "r²SCAN+rVV10": 0.0, "rev-vdW-DF2": 0.0, "rev-vdW-DF2 with spin–orbit coupling": 0.0, "LDA": 0.0}, {"member": "+0.3×10¹³ electrons/cm²", "r²SCAN+rVV10": 0.0, "rev-vdW-DF2": 0.0, "rev-vdW-DF2 with spin–orbit coupling": 0.0, "LDA": 0.0}, {"member": "+1×10¹³ electrons/cm²", "r²SCAN+rVV10": 0.0, "rev-vdW-DF2": 0.0, "rev-vdW-DF2 with spin–orbit coupling": 0.0, "LDA": 0.0}, {"member": "+3×10¹³ electrons/cm²", "r²SCAN+rVV10": 0.0, "rev-vdW-DF2": 0.0, "rev-vdW-DF2 with spin–orbit coupling": 0.0, "LDA": 0.0}], "agreement": {"margin": 0.5, "all methods": {"on_each_member's_sign": {"agree": 0, "disagree": 0, "too_close_to_tell": 7}, "on_each_pair's_order": {"agree": 0, "disagree": 0, "too_close_to_tell": 21}}, "rev-vdW-DF2 against r²SCAN+rVV10": {"on_each_member's_sign": {"agree": 0, "disagree": 0, "too_close_to_tell": 7}, "on_each_pair's_order": {"agree": 0, "disagree": 0, "too_close_to_tell": 21}, "mean_difference": 0.0, "mean_absolute_difference_as_percent_of_the_mean_size": null, "mean_absolute_difference_in_changes_between_members_as_percent_of_their_mean_size": null}, "rev-vdW-DF2 with spin–orbit coupling against r²SCAN+rVV10": {"on_each_member's_sign": {"agree": 0, "disagree": 0, "too_close_to_tell": 7}, "on_each_pair's_order": {"agree": 0, "disagree": 0, "too_close_to_tell": 21}, "mean_difference": 0.0, "mean_absolute_difference_as_percent_of_the_mean_size": null, "mean_absolute_difference_in_changes_between_members_as_percent_of_their_mean_size": null}, "LDA against r²SCAN+rVV10": {"on_each_member's_sign": {"agree": 0, "disagree": 0, "too_close_to_tell": 7}, "on_each_pair's_order": {"agree": 0, "disagree": 0, "too_close_to_tell": 21}, "mean_difference": 0.0, "mean_absolute_difference_as_percent_of_the_mean_size": null, "mean_absolute_difference_in_changes_between_members_as_percent_of_their_mean_size": null}}}]}